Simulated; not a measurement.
{"series": "HfO2 with 2n Gd on cation sites and n anion vacancies, in a cell of 32 formula units, as a (001) film at 0% strain", "what_changes": "the number n", "about": "These values are gathered from the members' own records, and the series may have further members that aren't given here. A pair of members is compared in the methods that have both. The methods disagree on it if two put it in opposite orders, each by more than any stated margin, and it's otherwise too close to tell if one is within that margin. Signs are counted likewise. A percentage is null where the mean size is within the margin. Agreement between methods doesn't show that they're right.", "quantities": [{"quantity": "the monoclinic (P2₁/c) phase's energy over that of the polar phase in the film's named orientation, in meV per formula unit", "methods_and_checks": ["DFT, from structures that the learned potential PET-MAD proposed. Each semilocal functional has its own relaxations, and any other method is a single point on those of r²SCAN+rVV10. A film is a bulk cell, strained from its own composition's stress-free polar phase. This phase takes its lowest orientation on that plane in r²SCAN+rVV10, while the polar one that it's set against isn't turned. The other methods mostly keep that orientation, which needn't be their lowest. The nearest checks against measurements follow, for r²SCAN+rVV10. The tetragonal phase's energy over the monoclinic's at 0 K, against the heats of that change in hot HfO2 and ZrO2: 28% too high on 2 values (mark 30%); the change is 98% off. This missed our marks. Whether the dopants with which one lab found a high remanent polarisation (Y, La, Sr, Ba, Nd, Sm and Er) favour polar over monoclinic HfO2, at 6.25%, more than those with a low one (Al, Ga, In, Mg, Co and Ni): 42 of 42 pairs go the right way. This met our marks. The order within either group wasn't tested. Which way HfO2's phases move with more Y, Sr, Ba, Mg or Ce, against experiment: 5 of 6 go the right way. This met our marks. The wrong one is Mg's."], "members": [{"member": "n = 0 (Hf32O64)", "r²SCAN+rVV10": -38.9, "r²SCAN": -53.4, "PBEsol": -54.6, "LDA": -44.7, "HSE06": -58.1, "RPA@r²SCAN": -38.0}, {"member": "n = 1 (Hf30Gd2O63)", "r²SCAN+rVV10": -20.1, "r²SCAN": -36.2, "PBEsol": -37.7, "LDA": -26.2, "HSE06": -42.4}, {"member": "n = 2 (Hf28Gd4O62)", "r²SCAN": -22.4, "PBEsol": -22.9, "LDA": -11.9, "HSE06": -27.2}]}, {"quantity": "the tetragonal (P4₂/nmc) phase's energy over that of the polar phase in the film's named orientation, in meV per formula unit", "methods_and_checks": ["DFT, from structures that the learned potential PET-MAD proposed. Each semilocal functional has its own relaxations, and any other method is a single point on those of r²SCAN+rVV10. A film is a bulk cell, strained from its own composition's stress-free polar phase. This phase takes its lowest orientation on that plane in r²SCAN+rVV10, while the polar one that it's set against isn't turned. The other methods mostly keep that orientation, which needn't be their lowest. The nearest checks against measurements follow, for r²SCAN+rVV10. The tetragonal phase's energy over the monoclinic's at 0 K, against the heats of that change in hot HfO2 and ZrO2: 28% too high on 2 values (mark 30%); the change is 98% off. This missed our marks. Whether the dopants with which one lab found a high remanent polarisation (Y, La, Sr, Ba, Nd, Sm and Er) favour polar over monoclinic HfO2, at 6.25%, more than those with a low one (Al, Ga, In, Mg, Co and Ni): 42 of 42 pairs go the right way. This met our marks. The order within either group wasn't tested. Which way HfO2's phases move with more Y, Sr, Ba, Mg or Ce, against experiment: 5 of 6 go the right way. This met our marks. The wrong one is Mg's."], "members": [{"member": "n = 0 (Hf32O64)", "r²SCAN+rVV10": 85.8, "r²SCAN": 85.9, "PBEsol": 80.2, "LDA": 76.8, "HSE06": 81.2, "RPA@r²SCAN": 83.0}, {"member": "n = 1 (Hf30Gd2O63)", "note": "Its own record lists a doubt. The cell that is listed as tetragonal is so only on average. It has distorted with the cell's own period, and only 8% of the Hf and Zr that could have eight bonds keep them. An undistorted tetragonal phase would lie higher.", "r²SCAN+rVV10": 40.0, "r²SCAN": 39.3, "PBEsol": 36.1, "LDA": 34.0, "HSE06": 35.8}, {"member": "n = 2 (Hf28Gd4O62)", "note": "Its own record lists a doubt. The cell that is listed as tetragonal is so only on average. It has distorted with the cell's own period, and only 24% of the Hf and Zr that could have eight bonds keep them. An undistorted tetragonal phase would lie higher.", "r²SCAN": 4.0, "PBEsol": 1.5, "LDA": -5.2, "HSE06": 0.2}]}, {"quantity": "the best-oriented polar phase's energy over that of the polar phase in the film's named orientation, in meV per formula unit", "methods_and_checks": ["DFT, from structures that the learned potential PET-MAD proposed. Each semilocal functional has its own relaxations, and any other method is a single point on those of r²SCAN+rVV10. A film is a bulk cell, strained from its own composition's stress-free polar phase. This phase takes its lowest orientation on that plane in r²SCAN+rVV10, while the polar one that it's set against isn't turned. The other methods mostly keep that orientation, which needn't be their lowest. The nearest checks against measurements follow, for r²SCAN+rVV10. The tetragonal phase's energy over the monoclinic's at 0 K, against the heats of that change in hot HfO2 and ZrO2: 28% too high on 2 values (mark 30%); the change is 98% off. This missed our marks. Whether the dopants with which one lab found a high remanent polarisation (Y, La, Sr, Ba, Nd, Sm and Er) favour polar over monoclinic HfO2, at 6.25%, more than those with a low one (Al, Ga, In, Mg, Co and Ni): 42 of 42 pairs go the right way. This met our marks. The order within either group wasn't tested. Which way HfO2's phases move with more Y, Sr, Ba, Mg or Ce, against experiment: 5 of 6 go the right way. This met our marks. The wrong one is Mg's."], "members": [{"member": "n = 0 (Hf32O64)", "r²SCAN+rVV10": 0.0, "r²SCAN": 0.0, "PBEsol": 0.0, "LDA": 0.0, "HSE06": 0.0, "RPA@r²SCAN": 0.0}, {"member": "n = 1 (Hf30Gd2O63)", "r²SCAN+rVV10": 0.0, "r²SCAN": 0.0, "PBEsol": 0.0, "LDA": 0.0, "HSE06": 0.0}, {"member": "n = 2 (Hf28Gd4O62)", "r²SCAN+rVV10": 0.0, "r²SCAN": 0.0, "PBEsol": 0.0, "LDA": 0.0, "HSE06": 0.0}], "agreement": {"margin": 2.0, "all methods": {"on_each_member's_sign": {"agree": 0, "disagree": 0, "too_close_to_tell": 3}, "on_each_pair's_order": {"agree": 0, "disagree": 0, "too_close_to_tell": 3}}, "r²SCAN against r²SCAN+rVV10": {"on_each_member's_sign": {"agree": 0, "disagree": 0, "too_close_to_tell": 3}, "on_each_pair's_order": {"agree": 0, "disagree": 0, "too_close_to_tell": 3}, "mean_difference": 0.0, "mean_absolute_difference_as_percent_of_the_mean_size": null, "mean_absolute_difference_in_changes_between_members_as_percent_of_their_mean_size": null}, "PBEsol against r²SCAN+rVV10": {"on_each_member's_sign": {"agree": 0, "disagree": 0, "too_close_to_tell": 3}, "on_each_pair's_order": {"agree": 0, "disagree": 0, "too_close_to_tell": 3}, "mean_difference": 0.0, "mean_absolute_difference_as_percent_of_the_mean_size": null, "mean_absolute_difference_in_changes_between_members_as_percent_of_their_mean_size": null}, "LDA against r²SCAN+rVV10": {"on_each_member's_sign": {"agree": 0, "disagree": 0, "too_close_to_tell": 3}, "on_each_pair's_order": {"agree": 0, "disagree": 0, "too_close_to_tell": 3}, "mean_difference": 0.0, "mean_absolute_difference_as_percent_of_the_mean_size": null, "mean_absolute_difference_in_changes_between_members_as_percent_of_their_mean_size": null}, "HSE06 against r²SCAN+rVV10": {"on_each_member's_sign": {"agree": 0, "disagree": 0, "too_close_to_tell": 3}, "on_each_pair's_order": {"agree": 0, "disagree": 0, "too_close_to_tell": 3}, "mean_difference": 0.0, "mean_absolute_difference_as_percent_of_the_mean_size": null, "mean_absolute_difference_in_changes_between_members_as_percent_of_their_mean_size": null}}}, {"quantity": "the polar phase's gap, in eV", "methods_and_checks": ["DFT, from structures that the learned potential PET-MAD proposed. Each semilocal functional has its own relaxations, and any other method is a single point on those of r²SCAN+rVV10. A film is a bulk cell, strained from its own composition's stress-free polar phase. The gap counts a defect's level. The nearest checks against measurements follow. The HSE06 gap, against a film of Hf0.5Zr0.5O2: 6% too high on 1 value (mark 10%). This met our marks."], "members": [{"member": "n = 0 (Hf32O64)", "r²SCAN+rVV10": 4.97, "r²SCAN": 4.98, "PBEsol": 4.38, "LDA": 4.37, "HSE06": 6.14, "G₀W₀@r²SCAN": 6.47}, {"member": "n = 1 (Hf30Gd2O63)", "r²SCAN+rVV10": 3.8, "r²SCAN": 3.88, "PBEsol": 3.4, "LDA": 3.36, "HSE06": 4.91}, {"member": "n = 2 (Hf28Gd4O62)", "r²SCAN+rVV10": 4.25, "r²SCAN": 4.31, "PBEsol": 3.82, "LDA": 3.81, "HSE06": 5.39}], "agreement": {"margin": 0.03, "all methods": {"on_each_member's_sign": {"agree": 3, "disagree": 0}, "on_each_pair's_order": {"agree": 3, "disagree": 0}}, "r²SCAN against r²SCAN+rVV10": {"on_each_member's_sign": {"agree": 3, "disagree": 0}, "on_each_pair's_order": {"agree": 3, "disagree": 0}, "mean_difference": 0.05, "mean_absolute_difference_as_percent_of_the_mean_size": 1.2, "mean_absolute_difference_in_changes_between_members_as_percent_of_their_mean_size": 6.0}, "PBEsol against r²SCAN+rVV10": {"on_each_member's_sign": {"agree": 3, "disagree": 0}, "on_each_pair's_order": {"agree": 3, "disagree": 0}, "mean_difference": -0.473, "mean_absolute_difference_as_percent_of_the_mean_size": 10.9, "mean_absolute_difference_in_changes_between_members_as_percent_of_their_mean_size": 16.2}, "LDA against r²SCAN+rVV10": {"on_each_member's_sign": {"agree": 3, "disagree": 0}, "on_each_pair's_order": {"agree": 3, "disagree": 0}, "mean_difference": -0.493, "mean_absolute_difference_as_percent_of_the_mean_size": 11.4, "mean_absolute_difference_in_changes_between_members_as_percent_of_their_mean_size": 13.7}, "HSE06 against r²SCAN+rVV10": {"on_each_member's_sign": {"agree": 3, "disagree": 0}, "on_each_pair's_order": {"agree": 3, "disagree": 0}, "mean_difference": 1.14, "mean_absolute_difference_as_percent_of_the_mean_size": 26.3, "mean_absolute_difference_in_changes_between_members_as_percent_of_their_mean_size": 5.1}}}, {"quantity": "the barrier to uniform reversal by the tetragonal structure, in meV per formula unit", "methods_and_checks": ["DFT, from structures that the learned potential PET-MAD proposed. Each semilocal functional has its own relaxations, and any other method is a single point on those of r²SCAN+rVV10. A film is a bulk cell, strained from its own composition's stress-free polar phase. A barrier is its top over the starting state, so it leaves out the larger climb from any lower structure on the way. Barriers have no measured values. The nearest checks against measurements follow, for r²SCAN+rVV10. The steepest slope of a uniform reversal's energy against its polarisation, on the route where it's least, against the coercive fields along c of (111) HfO2 films with Ce, Y or Zr: 7.7 times as large on 5 values (mark 50%). This missed our marks. Films switch by nuclei and moving walls."], "members": [{"member": "n = 0 (Hf32O64)", "r²SCAN+rVV10": 88.6, "r²SCAN": 87.1, "PBEsol": 82.9, "LDA": 83.2, "HSE06": 83.3, "RPA@r²SCAN": 88.2}, {"member": "n = 1 (Hf30Gd2O63)", "r²SCAN+rVV10": 73.8, "r²SCAN": 73.8, "PBEsol": 68.0, "LDA": 65.3, "HSE06": 69.1}, {"member": "n = 2 (Hf28Gd4O62)", "note": "Its own record lists a doubt. In LDA, the reversed state of the route by the tetragonal structure relaxed to a structure nearer to the tetragonal phase.", "r²SCAN+rVV10": 45.5, "r²SCAN": 46.5, "PBEsol": 41.7, "HSE06": 43.1}], "agreement": {"margin": 2.0, "all methods": {"on_each_member's_sign": {"agree": 3, "disagree": 0}, "on_each_pair's_order": {"agree": 3, "disagree": 0}}, "r²SCAN against r²SCAN+rVV10": {"on_each_member's_sign": {"agree": 3, "disagree": 0}, "on_each_pair's_order": {"agree": 3, "disagree": 0}, "mean_difference": -0.167, "mean_absolute_difference_as_percent_of_the_mean_size": 1.2, "mean_absolute_difference_in_changes_between_members_as_percent_of_their_mean_size": 5.8}, "PBEsol against r²SCAN+rVV10": {"on_each_member's_sign": {"agree": 3, "disagree": 0}, "on_each_pair's_order": {"agree": 3, "disagree": 0}, "mean_difference": -5.1, "mean_absolute_difference_as_percent_of_the_mean_size": 7.4, "mean_absolute_difference_in_changes_between_members_as_percent_of_their_mean_size": 4.6}, "HSE06 against r²SCAN+rVV10": {"on_each_member's_sign": {"agree": 3, "disagree": 0}, "on_each_pair's_order": {"agree": 3, "disagree": 0}, "mean_difference": -4.13, "mean_absolute_difference_as_percent_of_the_mean_size": 6.0, "mean_absolute_difference_in_changes_between_members_as_percent_of_their_mean_size": 6.7}, "LDA against r²SCAN+rVV10": {"on_each_member's_sign": {"agree": 2, "disagree": 0}, "on_each_pair's_order": {"agree": 1, "disagree": 0}, "mean_difference": -6.95, "mean_absolute_difference_as_percent_of_the_mean_size": 8.6, "mean_absolute_difference_in_changes_between_members_as_percent_of_their_mean_size": 20.9}}}, {"quantity": "the barrier to uniform reversal across the cation planes, in meV per formula unit", "methods_and_checks": ["DFT, from structures that the learned potential PET-MAD proposed. Each semilocal functional has its own relaxations, and any other method is a single point on those of r²SCAN+rVV10. A film is a bulk cell, strained from its own composition's stress-free polar phase. A barrier is its top over the starting state, so it leaves out the larger climb from any lower structure on the way. Barriers have no measured values. The nearest checks against measurements follow, for r²SCAN+rVV10. The steepest slope of a uniform reversal's energy against its polarisation, on the route where it's least, against the coercive fields along c of (111) HfO2 films with Ce, Y or Zr: 7.7 times as large on 5 values (mark 50%). This missed our marks. Films switch by nuclei and moving walls."], "members": [{"member": "n = 0 (Hf32O64)", "r²SCAN+rVV10": 169.9, "r²SCAN": 184.3, "PBEsol": 172.6, "LDA": 168.7, "HSE06": 202.0, "RPA@r²SCAN": 181.5}, {"member": "n = 1 (Hf30Gd2O63)", "r²SCAN+rVV10": 161.9, "r²SCAN": 173.7, "PBEsol": 162.5, "LDA": 160.4, "HSE06": 188.7}, {"member": "n = 2 (Hf28Gd4O62)", "r²SCAN+rVV10": 179.6, "r²SCAN": 188.3, "PBEsol": 176.0, "LDA": 176.8, "HSE06": 201.9}], "agreement": {"margin": 2.0, "all methods": {"on_each_member's_sign": {"agree": 3, "disagree": 0}, "on_each_pair's_order": {"agree": 2, "disagree": 0, "too_close_to_tell": 1}}, "r²SCAN against r²SCAN+rVV10": {"on_each_member's_sign": {"agree": 3, "disagree": 0}, "on_each_pair's_order": {"agree": 3, "disagree": 0}, "mean_difference": 11.6, "mean_absolute_difference_as_percent_of_the_mean_size": 6.8, "mean_absolute_difference_in_changes_between_members_as_percent_of_their_mean_size": 32.2}, "PBEsol against r²SCAN+rVV10": {"on_each_member's_sign": {"agree": 3, "disagree": 0}, "on_each_pair's_order": {"agree": 3, "disagree": 0}, "mean_difference": -0.1, "mean_absolute_difference_as_percent_of_the_mean_size": 1.3, "mean_absolute_difference_in_changes_between_members_as_percent_of_their_mean_size": 35.6}, "LDA against r²SCAN+rVV10": {"on_each_member's_sign": {"agree": 3, "disagree": 0}, "on_each_pair's_order": {"agree": 3, "disagree": 0}, "mean_difference": -1.83, "mean_absolute_difference_as_percent_of_the_mean_size": 1.1, "mean_absolute_difference_in_changes_between_members_as_percent_of_their_mean_size": 9.0}, "HSE06 against r²SCAN+rVV10": {"on_each_member's_sign": {"agree": 3, "disagree": 0}, "on_each_pair's_order": {"agree": 2, "disagree": 0, "too_close_to_tell": 1}, "mean_difference": 27.1, "mean_absolute_difference_as_percent_of_the_mean_size": 15.9, "mean_absolute_difference_in_changes_between_members_as_percent_of_their_mean_size": 55.4}}}, {"quantity": "the barrier on the lowest free path found, in meV per formula unit", "methods_and_checks": ["DFT, from structures that the learned potential PET-MAD proposed. Each semilocal functional has its own relaxations, and any other method is a single point on those of r²SCAN+rVV10. A film is a bulk cell, strained from its own composition's stress-free polar phase. A barrier is its top over the starting state, so it leaves out the larger climb from any lower structure on the way. On a free path the rows of atoms needn't reverse in step, so its barrier depends on the cell's size. The main method is r²SCAN+rVV10. The other methods have only the saddle that is highest in the main one. Barriers have no measured values. The nearest checks against measurements follow, for r²SCAN+rVV10. The steepest slope of a uniform reversal's energy against its polarisation, on the route where it's least, against the coercive fields along c of (111) HfO2 films with Ce, Y or Zr: 7.7 times as large on 5 values (mark 50%). This missed our marks. Films switch by nuclei and moving walls."], "members": [{"member": "n = 0 (Hf32O64)", "r²SCAN+rVV10": 38.2, "r²SCAN": 38.5, "PBEsol": 34.8, "LDA": 37.0, "HSE06": 40.7}, {"member": "n = 1 (Hf30Gd2O63)", "note": "Its own record lists a doubt. In PET-MAD the free path passes through a structure 40 meV per formula unit below both polar states. The barrier that is given counts from the start, and the climb out of that structure is larger.", "r²SCAN+rVV10": 34.2, "r²SCAN": 33.4, "PBEsol": 31.2, "LDA": 33.8, "HSE06": 34.7}, {"member": "n = 2 (Hf28Gd4O62)", "note": "Its own record lists a doubt. r²SCAN+rVV10 found no saddle near the free path's top, which was only relaxed across PET-MAD's path, and wasn't relaxed in other functionals.", "r²SCAN+rVV10": 41.8, "HSE06": 39.3}], "agreement": {"margin": 2.0, "all methods": {"on_each_member's_sign": {"agree": 3, "disagree": 0}, "on_each_pair's_order": {"agree": 2, "disagree": 0, "too_close_to_tell": 1}}, "HSE06 against r²SCAN+rVV10": {"on_each_member's_sign": {"agree": 3, "disagree": 0}, "on_each_pair's_order": {"agree": 2, "disagree": 0, "too_close_to_tell": 1}, "mean_difference": 0.167, "mean_absolute_difference_as_percent_of_the_mean_size": 4.8, "mean_absolute_difference_in_changes_between_members_as_percent_of_their_mean_size": 65.8}, "r²SCAN against r²SCAN+rVV10": {"on_each_member's_sign": {"agree": 2, "disagree": 0}, "on_each_pair's_order": {"agree": 1, "disagree": 0}, "mean_difference": -0.25, "mean_absolute_difference_as_percent_of_the_mean_size": 1.5, "mean_absolute_difference_in_changes_between_members_as_percent_of_their_mean_size": 27.5}, "PBEsol against r²SCAN+rVV10": {"on_each_member's_sign": {"agree": 2, "disagree": 0}, "on_each_pair's_order": {"agree": 1, "disagree": 0}, "mean_difference": -3.2, "mean_absolute_difference_as_percent_of_the_mean_size": 8.8, "mean_absolute_difference_in_changes_between_members_as_percent_of_their_mean_size": 10.0}, "LDA against r²SCAN+rVV10": {"on_each_member's_sign": {"agree": 2, "disagree": 0}, "on_each_pair's_order": {"agree": 1, "disagree": 0}, "mean_difference": -0.8, "mean_absolute_difference_as_percent_of_the_mean_size": 2.2, "mean_absolute_difference_in_changes_between_members_as_percent_of_their_mean_size": 20.0}}}, {"quantity": "the polarisation that reverses by the tetragonal structure, in μC/cm²", "methods_and_checks": ["DFT, from structures that the learned potential PET-MAD proposed. Each semilocal functional has its own relaxations, and any other method is a single point on those of r²SCAN+rVV10. A film is a bulk cell, strained from its own composition's stress-free polar phase. The nearest checks against measurements follow, for r²SCAN+rVV10. The polarisation by the tetragonal route, against spontaneous ones inferred from Y-doped HfO2 films: 12% off on 3 values (mark 20%). This met our marks. That polarisation, against √3 times the remanent one of (111) HfO2 films with Ce, Y or Zr: 2.1 times as large on 5 values (mark 20%); the changes are 46% off; 2 of 2 go the right way. This missed our marks. A remanent value counts only the part of a film that is polar and switches."], "members": [{"member": "n = 0 (Hf32O64)", "r²SCAN+rVV10": 54.0, "r²SCAN": 52.1, "PBEsol": 54.4, "LDA": 56.8}, {"member": "n = 1 (Hf30Gd2O63)", "r²SCAN+rVV10": 49.0, "r²SCAN": 47.2, "PBEsol": 49.3, "LDA": 51.5}, {"member": "n = 2 (Hf28Gd4O62)", "note": "Its own record lists a doubt. In LDA, the reversed state of the route by the tetragonal structure relaxed to a structure nearer to the tetragonal phase.", "r²SCAN+rVV10": 37.0, "r²SCAN": 35.7, "PBEsol": 37.4}], "agreement": {"margin": 0.3, "all methods": {"on_each_member's_sign": {"agree": 3, "disagree": 0}, "on_each_pair's_order": {"agree": 3, "disagree": 0}}, "r²SCAN against r²SCAN+rVV10": {"on_each_member's_sign": {"agree": 3, "disagree": 0}, "on_each_pair's_order": {"agree": 3, "disagree": 0}, "mean_difference": -1.67, "mean_absolute_difference_as_percent_of_the_mean_size": 3.6}, "PBEsol against r²SCAN+rVV10": {"on_each_member's_sign": {"agree": 3, "disagree": 0}, "on_each_pair's_order": {"agree": 3, "disagree": 0}, "mean_difference": 0.367, "mean_absolute_difference_as_percent_of_the_mean_size": 0.8, "mean_absolute_difference_in_changes_between_members_as_percent_of_their_mean_size": 0.6}, "LDA against r²SCAN+rVV10": {"on_each_member's_sign": {"agree": 2, "disagree": 0}, "on_each_pair's_order": {"agree": 1, "disagree": 0}, "mean_difference": 2.65, "mean_absolute_difference_as_percent_of_the_mean_size": 5.1, "mean_absolute_difference_in_changes_between_members_as_percent_of_their_mean_size": 6.0}}}, {"quantity": "the polarisation that reverses across the cation planes, in μC/cm²", "methods_and_checks": ["DFT, from structures that the learned potential PET-MAD proposed. Each semilocal functional has its own relaxations, and any other method is a single point on those of r²SCAN+rVV10. A film is a bulk cell, strained from its own composition's stress-free polar phase. The nearest checks against measurements follow, for r²SCAN+rVV10. The polarisation by the tetragonal route, against spontaneous ones inferred from Y-doped HfO2 films: 12% off on 3 values (mark 20%). This met our marks. That polarisation, against √3 times the remanent one of (111) HfO2 films with Ce, Y or Zr: 2.1 times as large on 5 values (mark 20%); the changes are 46% off; 2 of 2 go the right way. This missed our marks. A remanent value counts only the part of a film that is polar and switches."], "members": [{"member": "n = 0 (Hf32O64)", "r²SCAN+rVV10": 68.1, "r²SCAN": 69.3, "PBEsol": 67.7, "LDA": 67.4}, {"member": "n = 1 (Hf30Gd2O63)", "r²SCAN+rVV10": 67.0, "r²SCAN": 68.3, "PBEsol": 67.0, "LDA": 66.8}, {"member": "n = 2 (Hf28Gd4O62)", "r²SCAN+rVV10": 69.3, "r²SCAN": 69.9, "PBEsol": 69.3, "LDA": 70.2}], "agreement": {"margin": 0.3, "all methods": {"on_each_member's_sign": {"agree": 3, "disagree": 0}, "on_each_pair's_order": {"agree": 3, "disagree": 0}}, "r²SCAN against r²SCAN+rVV10": {"on_each_member's_sign": {"agree": 3, "disagree": 0}, "on_each_pair's_order": {"agree": 3, "disagree": 0}, "mean_difference": 1.03, "mean_absolute_difference_as_percent_of_the_mean_size": 1.5, "mean_absolute_difference_in_changes_between_members_as_percent_of_their_mean_size": 30.4}, "PBEsol against r²SCAN+rVV10": {"on_each_member's_sign": {"agree": 3, "disagree": 0}, "on_each_pair's_order": {"agree": 3, "disagree": 0}, "mean_difference": -0.133, "mean_absolute_difference_as_percent_of_the_mean_size": 0.2, "mean_absolute_difference_in_changes_between_members_as_percent_of_their_mean_size": 17.4}, "LDA against r²SCAN+rVV10": {"on_each_member's_sign": {"agree": 3, "disagree": 0}, "on_each_pair's_order": {"agree": 3, "disagree": 0}, "mean_difference": 0.0, "mean_absolute_difference_as_percent_of_the_mean_size": 0.9, "mean_absolute_difference_in_changes_between_members_as_percent_of_their_mean_size": 69.6}}}]}